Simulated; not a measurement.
{"formula": "La2GeI2", "space_group": "R-3m", "property": "band gap under pressure", "method": {"name": "r²SCAN+rVV10, from cells of slightly less and more volume with the shape and atoms relaxed, at 0 K", "program": "dft", "known_error": "In our tests of r²SCAN on nine mostly stiff crystals without moments, the gap's dE/d ln V was on average 1.0 eV from the measured one and its dE/dP 7 meV per GPa, though a soft crystal's error per GPa can be many times that."}, "notes": ["Its molecules, chains or layers are only weakly bound to one another, so the modulus, and any slope per GPa, is rough.", "The slopes leave out spin–orbit coupling, which can change them."], "caution": "The crystal's structure or ground state is in some doubt; see the notes after the results.", "values": {"gap_slope_with_pressure_meV_per_GPa": -51.8, "gap_slope_with_log_volume_eV": 1.19, "least_direct_gap_slope_with_log_volume_eV": 1.3, "hydrostatic_bulk_modulus_GPa": 23.0}, "structure": {"cell": {"a": 4.47, "c": 32.493}, "sites": [["La", "6c", 0, 0, 0.3851], ["Ge", "3a", 0, 0, 0], ["I", "6c", 0, 0, 0.2183]], "relaxed_in": "r²SCAN+rVV10", "starting_structure": "a measured one from the Crystallography Open Database"}, "ground_state": {"method": "r²SCAN+rVV10", "program": "dft", "energy_above_hull_meV_per_atom": 0, "band_gap_eV": 0.59, "band_gap_with_spin_orbit_eV": 0.51, "magnetic_order": "none"}, "notes_on_the_results": {"notes": ["With 2% less and more volume (steps of 0.02 in ln V), and the shape and atoms relaxed, the pressure changes by +0.51 and −0.41 GPa, which is a bulk modulus of 23.0 GPa. Each 1% of volume changes a by 0.21% and c by 0.59%.", "The r²SCAN+rVV10 gap changes by −23 meV when squeezed and by +25 meV when stretched, so dE/d ln V is 1.19 eV and dE/dP is −51.8 meV per GPa.", "The least direct gap changes by −26 meV when squeezed and by +26 meV when stretched, so its dE/d ln V is 1.30 eV and its dE/dP is −56.6 meV per GPa.", "The remaining notes are on the crystal's structure and ground state.", "At its size, the gap in r²SCAN+rVV10 is typically 20 to 40% too narrow, by our tests, and can be under half the real one."]}, "run_times": {"this_property": ["r²SCAN+rVV10 relaxation in a fixed cell, 7 runs (5 atoms, 338 k-points): from 6 s (1 step) to 14 s (5 steps) on 16 vCPUs (AMD EPYC), summing to 62 s.", "r²SCAN+rVV10 single point with band energies, 3 runs (5 atoms, 121 k-points): from 10 s (bands at 35 k-points) to 10 s (bands at 26 k-points) on 4 vCPUs (AMD EPYC), summing to 30 s.", "Together these used 19 vCPU-minutes."]}}